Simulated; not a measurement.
{"property": "core-level binding energies and their shifts (XPS)", "surface": "hydroxylated monoclinic HfO₂(-111), with 2.3 terminal OH and 2.3 bridging OH per nm²", "species": "HF (hydrogen fluoride), adsorbed whole. Its F is bonded to 1 Hf of the surface; its H is bonded to 1 Hf of the surface. It donates 1 hydrogen bond.", "structure_from": "r²SCAN+rVV10 in our DFT code relaxed it, after a search with a learned potential. It's the lowest structure found in which the adsorbate stays whole, but the search also met a lower product of a reaction. In that functional it lies at -0.77 eV from the clean slab and the free adsorbate.", "series": ["Core levels after adsorption of the hydrides of C, N, O and F on hydroxylated monoclinic HfO₂(-111), with 2.3 terminal OH and 2.3 bridging OH per nm², changing the element", "Core levels after adsorption of the hydrogen halides on hydroxylated monoclinic HfO₂(-111), with 2.3 terminal OH and 2.3 bridging OH per nm², changing the halogen", "Core levels after adsorption of fluorinating gases on hydroxylated monoclinic HfO₂(-111), with 2.3 terminal OH and 2.3 bridging OH per nm², changing the gas", "Core levels after adsorption of HF on hydroxylated crystalline oxides, changing the oxide", "Core levels after adsorption of HF on hydroxylated HfO₂, changing its form and face", "Core levels after adsorption of HF on the metals, nitrides and oxides that meet in selective deposition, changing the surface", "Core levels after adsorption of HF on monoclinic HfO₂(-111), changing how the surface is ended"], "slab": "The slab was cut from the bulk crystal, with 3 trilayers, of which the lowest is held. Water was split on it, at places that were sought with the learned potential PET-MAD and ranked in r²SCAN+rVV10. Its back has the same ending, which is held too. Here its cell has 13 H, 78 O, 36 Hf and F in all, on 1.31 nm², which makes 0.76 of the added species per nm². A terminal OH can lean over to bridge two Hf at almost no change of energy, so an adsorbate can move it. On the like face of ZrO₂ every OH is bridging.", "definition": "A binding energy is the energy that takes one electron out of that atom's core shell, with the other electrons relaxed and the nuclei held, as in the main line of an X-ray photoelectron spectrum (XPS). It counts from the clean face's vacuum level, with the substrate's own lines held where they are on the clean face, as spectra are aligned in practice. A measured spectrum counts from the sample's Fermi level, and so lies several eV lower, so it's the distances between the lines here, the substrate's included, that compare with one. A shift is this line less the other, so that a positive one is a higher binding energy. Its initial-state part is the change in the depth of the shell's Kohn–Sham level without a hole, and its final-state part is the rest, which is negative where the hole is better screened. Satellites, multiplets and vibrations are left out.", "method": "Plane-wave PAW DFT in VASP 6.6.1, in r²SCAN, HSE06 and PBEsol, all on that one structure, with a cutoff of 450 eV, real-space projectors, Gaussian smearing of 0.05 eV, the Γ point, and the Coulomb kernel cut off across the vacuum. The PAW files are H, O, Hf_sv_GW and F. Each energy is the difference of two self-consistent total energies, with and without the hole (ΔSCF). The hole is spherical and has no spin, and the rest of the core is frozen. The runs have no spin. The electron leaves the slab. Our own classical correction turns the thin slab, with a hole in every cell, into a thick solid with one hole. It treats the hole as a charge in a layered dielectric (after Komsa and Pasquarello, Phys. Rev. Lett. 110, 095505, 2013), whose permittivity is the slab's own answer to a field in r²SCAN. With a hole the bands' fillings are held, with few or no empty bands, so VASP's warnings of too few bands and of their order are expected. The energy is minimised until a step gains under 3 meV, or for at most 16 steps (twice, if those still gain over 30), in PBEsol from the ground state's orbitals, and then in each other functional from the last one's. That aims at the state which grows out of the ground state, though where the hole pulls an empty level down, electrons can drift into it. Charges are Bader's, from critic2, and count the hole's own. They're only a rough guide to a shift, since a hole makes its atom's basin swell, and the border between two atoms of one element moves easily. So a species' gain of Bader electrons overstates what the hole draws from the slab, most of all where its atom is bonded to the surface. A bond here is a distance within about 0.4 Å of the sum of two covalent radii.", "scale": "The calculation gives only differences, so each functional is made to match one measured line of each element, which no shift depends on: F 1s at 694.31 eV in HF gas (as given by Beach, 1985); Hf 4f7/2 at 14.2 eV from the Fermi level in hafnium (as given by the X-Ray Data Booklet), with HSE06 made to match r²SCAN on HfCl4 gas instead; O 1s at 539.9 eV in H2O gas (as given by Ozaki et al., 2016). ", "known_errors": "Our lab check was on OH, water and small molecules on oxides, half of them on TiO₂. r²SCAN missed 14 measured shifts between two lines of one element in one sample by 0.30 eV on average, or 11% of their mean size (HSE06 by 0.31 eV and PBEsol by 0.29 eV), and by 1.1 at most, and had the right sign in 14 of the 14 of 0.2 eV or more. It missed 4 distances between lines of unlike elements by 0.34 eV on average, or 0.16% (HSE06 by 0.26 eV and PBEsol by 0.53 eV), and by 0.5 at most. That met our own marks. It had no case like this one, with such a species on this sort of substrate, so these values' errors may be larger. A transition metal's own line in a compound is less sure: r²SCAN missed 6 measured shifts of Ti, Cr, Fe and Co between gases by 0.45 eV on average, or 18% (HSE06 by 0.30 eV). The scale of Hf is set in a metallic crystal, and carries over to other materials less well. On such scales r²SCAN's binding energies of gases were off from measurements by -0.1 to +0.1 eV for Sn, -1.2 to -0.3 eV for Ti, -1.1 to -0.3 eV for Cr, +0.3 to +0.4 eV for Fe and +0.2 to +0.9 eV for Co (at most 0.3%), and no other element was tested. A distance between such a line and another element's has that error too, and shifts between like compounds should be surer. On the molecules by which we chose the PAW files, r²SCAN's shifts differed on average from those of all-electron PySCF, whose whole core relaxes, by 0.03 eV for F (3%; 8 molecules; 0.01 eV in the final-state part alone), 0.04 eV for Hf (2%; 3 molecules; 0.25 eV in the final-state part alone) and 0.03 eV for O (2%; 8 molecules; 0.05 eV in the final-state part alone). In tests on a few insulators and semiconductors, a line moved by 0.03 eV on average and 0.16 at most with the holes twice as far apart, at the same coverage (21 holes, in PBEsol); by 0.03 eV on average and 0.10 at most with a thicker slab (9 holes, in PBEsol); by 0.01 eV on average and 0.08 at most with a finer k-mesh (15 holes, in PBEsol); by 0.03 eV on average and 0.13 at most with a cutoff of 600 eV and exact projectors (9 holes, in r²SCAN). Between our thin slabs of one compound, the distance of the substrate's own lines from each other varies by up to about 0.4 eV (0.7 in SrTiO₃). No shift of a surface species from a free molecule was checked against measurements, and such a one also has the error of the face's vacuum level. The lines are for this coverage, and include the field of the species in the other cells. In three PBEsol tests outside metals, a quarter of the coverage moved a line by 0.14 to 0.37 eV, or 14 to 27% of the species' change to the vacuum level. A line also depends on its structure: bonds 0.02 Å shorter moved one molecule's Hf 4f by 0.22 eV.", "substrate": {"about": "Its own lines are of a hole on one atom near the clean slab's middle, which is only 5 Å under its outermost atoms, moved by their initial-state shifts to the mean of that element's atoms there.", "binding_energy_eV": {"Hf 4f7/2": {"r²SCAN": 21.33, "HSE06": 21.31, "PBEsol": 20.97}, "O 1s": {"r²SCAN": 535.2, "HSE06": 535.2, "PBEsol": 535.35}}, "standard_deviation_of_those_atoms'_levels_in_r²SCAN_eV": {"Hf": 0.05, "O": 0.21}, "electronic_permittivity_in_the_slab's_middle_in_r²SCAN": 4.4, "change_of_the_vacuum_level_from_the_clean_face's_in_r²SCAN_eV": 0.11}, "lines": [{"line": "F 1s", "atom": "F1", "which_is": "F in HF, bonded to H, and to Hf of the surface", "atoms_like_it_with_itself": 1, "bond_lengths_ang": {"H": [0.99], "surface Hf": [2.3]}, "hydrogen_bonds": ["donated to O, 1.55 Å from the H"], "height_over_the_clean_face's_outermost_heavy_atom_ang": 0.3, "binding_energy_eV": {"r²SCAN": 691.72, "HSE06": 691.68, "PBEsol": 691.6}, "shifts": [{"from": "free HF's F bonded to H", "eV": {"r²SCAN": -2.59, "HSE06": -2.63, "PBEsol": -2.71}, "initial-state_part_in_r²SCAN_eV": 0.35, "final-state_part_in_r²SCAN_eV": -2.94}], "in_r²SCAN": {"bader_charge_without_and_with_the_hole_e": [-0.79, -0.02], "species'_gain_of_bader_electrons_with_the_hole": 0.22, "correction_for_the_hole's_images_already_included_eV": 2.46}}, {"line": "Hf 4f7/2", "atom": "Hf2", "which_is": "surface Hf bonded to 6 O, and to F of the species", "atoms_like_it_with_itself": 1, "bond_lengths_ang": {"O": [2.02, 2.09, 2.14, 2.16, 2.21, 2.21], "species F": [2.3]}, "height_over_the_clean_face's_outermost_heavy_atom_ang": -1.9, "binding_energy_eV": {"r²SCAN": 21.63, "HSE06": 21.63, "PBEsol": 21.26}, "shifts": [{"from": "the substrate's own line", "eV": {"r²SCAN": 0.3, "HSE06": 0.32, "PBEsol": 0.29}, "initial-state_part_in_r²SCAN_eV": 0.19, "final-state_part_in_r²SCAN_eV": 0.11}], "in_r²SCAN": {"bader_charge_without_and_with_the_hole_e": [2.65, 2.79], "correction_for_the_hole's_images_already_included_eV": 2.22}}], "agreement_of_the_functionals": {"shifts_whose_sign_they_agree_on": 2, "shifts_whose_sign_they_disagree_on": 0, "their_mean_span": "0.07 eV, or 5% of the shifts' mean size"}, "clean_face's_top_atoms'_binding_energies_in_r²SCAN_eV": ["Hf bonded to 7 O, 1.9 Å deep: 21.28", "Hf bonded to 7 O, 2.2 Å deep: 21.59", "Hf bonded to 6 O, 1.9 Å deep: 21.52"], "structure": {"about": "In Å, with z along the outward normal. The atoms with lines are numbered, and the rest of the species and the slab's nearest atoms follow.", "cell_ang": [[11.87, 0.0, 0.0], [-4.945, 11.033, 0.0], [0.0, 0.0, 22.0]], "atoms": ["F1 0.00 0.00 0.00", "Hf2 -0.73 -0.16 -2.17", "H 0.82 0.30 -0.48", "O 1.38 0.42 -1.92", "O -0.60 -0.34 -4.18", "O -1.94 -1.73 -1.49", "O 0.42 -1.96 -2.31", "O -1.12 1.91 -1.71", "O -2.75 0.28 -2.95", "O 2.17 -2.04 -0.34", "O 1.51 3.04 -0.96", "Hf 2.43 -1.44 -2.26", "H -2.67 1.57 0.21", "Hf 2.59 2.01 -2.55", "H 2.96 -2.10 0.20", "Hf -3.71 -1.69 -2.55", "Hf -2.39 0.43 -5.06", "Hf -0.82 -3.57 -2.02", "Hf -3.18 2.25 -2.26"]}, "run_times": ["the ground state of a slab in VASP, in PBEsol and then r²SCAN and then HSE06, with its answer to a field (128 atoms): 2,214 s on 16 vCPUs (Intel Xeon).", "a core hole of a slab in VASP, in PBEsol and then r²SCAN and then HSE06, 2 runs (128 atoms): 1,900 to 2,331 s each on 16 vCPUs (AMD EPYC, Intel Xeon)."]}